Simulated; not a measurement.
{"formula": "KSb", "space_group": "P2_1/c", "property": "the gap in a hybrid that is tuned to an exact condition in this crystal", "method": {"name": "an optimally tuned hybrid, starting from the crystal as relaxed in r²SCAN+rVV10", "program": "Our DFT code; Quantum ESPRESSO 7.5 and the patched development version 8.0dev_s227 for the tuning; Wannier90 4.0.3", "run_in": "an optimally tuned hybrid with spin–orbit coupling", "in_general": "It is a PBE-based variant of Wing et al.'s hybrid (arXiv:2012.03278). Exact exchange has a share 1/ε∞ at long range. At short range it is tuned until removing an electron from a valence Wannier function costs its level's depth. Elements beyond Ni bring spin–orbit coupling. On 16 simple solids' measured cells, ours missed measured gaps by 0.13 eV on average, 0.4 at worst, allowing for omitted zero-point motion. Quantum ESPRESSO gives the energies, Wannier90 the function, pydefect the images' term and our DFT code the bands. Our own scripts find the share and the function's level and spread, and take spin–orbit coupling and off-mesh edges from a simpler hybrid.", "caveats": ["With r²SCAN's permittivity in place of a hybrid's, this version's gaps lay 0.1 eV under the published method's on average in 16 solids, and 0.3 eV under at most."]}, "notes": ["The crystal as relaxed in r²SCAN+rVV10 was calculated, with no atom moved, in a hybrid based on PBE whose share of exact exchange changes smoothly with the distance between electrons, from one value to another, and is half-way at 1.3 Å. That distance, set by a range parameter of 0.2 per bohr, is held fixed. Quantum ESPRESSO and Wannier90 tuned the share, and our DFT code gave the bands.", "The share at short range was tuned on a Wannier function of the topmost isolated valence bands (1 per formula unit), the one whose mean level was highest in a first trial. Its centre is at Sb, and its spread is 7.67 Å²."], "caution": "Some of these results are doubtful; see the notes after them.", "values": {"band_gap_by_the_optimally_tuned_hybrid_in_eV": 1.42, "excess_of_the_least_direct_gap_over_the_band_gap_by_the_optimally_tuned_hybrid_in_eV": 0.02, "tuned_share_of_exact_exchange_at_short_range_in_%": 26.5, "spread_of_the_Wannier_function_that_it's_tuned_on_in_Å²": 7.67}, "structure": {"cell": {"a": 7.149, "b": 6.932, "c": 13.352, "beta": 115.02}, "sites": [["K", "4e", 0.2205, 0.0992, 0.3313], ["K", "4e", 0.2403, 0.6675, 0.5325], ["Sb", "4e", 0.3175, 0.1677, 0.6217], ["Sb", "4e", 0.3207, 0.5995, 0.2869]], "relaxed_in": "r²SCAN+rVV10", "starting_structure": "a measured one from the Crystallography Open Database"}, "notes_on_the_results": {"notes": ["At long range the share is 13.8%, the inverse of the electronic permittivity, which by perturbation theory in r²SCAN is 7.24, the mean of the principal values 5.78, 6.34 and 9.59. One share is a rough description of screening that differs so much by direction.", "In exact theory, taking an electron out of the highest filled level costs just that level's depth. A solid's bands are too spread out to show whether a hybrid obeys this, so it is asked of the function. In a cell of 32 atoms, with 0.26 eV added for the hole's periodic images, taking the electron out cost within 0.01 eV of the depth at a share of 26%, and 0.03 eV less than the depth at a share of 30%. A straight line through those gives the tuned share, 26.5%. An error of a tenth in the images' term would move that by 3.6 points.", "Band gap in the tuned hybrid, with spin–orbit coupling: 1.42 eV, indirect, from a point near k = (0.17, 0, 0.25) to a point near k = (0.25, 0, −0.06). At their nearest, the two edges' k-points lie 0.14 Å⁻¹ apart. The least direct gap is 1.44 eV, at a point near k = (0.23, 0, −0.01). Without the coupling the band gap is 1.48 eV. The change that the coupling makes was found on a coarser k-mesh. Here k is in the reciprocal axes of the conventional cell."]}, "run_times": {"this_calculation": ["Our DFT code, r²SCAN DFPT permittivity and Born charges with their ground state (16 atoms, 48 k-points, further k-points of its own for the field's response): 3.3 min on 16 vCPUs (Intel Xeon).", "pydefect, image-charge correction: 2 s on 4 vCPUs (AMD EPYC).", "Our DFT code, PBE-based global hybrid single point (16 atoms, 24 k-points): 68 s on 32 vCPUs (AMD EPYC).", "Our DFT code, PBE-based global hybrid single point (16 atoms, 8 k-points): 52 s on 16 vCPUs (AMD EPYC).", "Our DFT code, PBE-based global hybrid single point with band energies (16 atoms, 24 k-points, bands at 6 k-points): 2.5 min on 32 vCPUs (AMD EPYC).", "Our DFT code, PBE-based global hybrid single point with band energies (16 atoms, 8 k-points, bands at 7 k-points): 2.3 min on 16 vCPUs (AMD EPYC).", "Our DFT code, range-separated hybrid single point (16 atoms, 24 k-points): 73 s on 32 vCPUs (AMD EPYC).", "Our DFT code, range-separated hybrid single point (16 atoms, 8 k-points): 73 s on 16 vCPUs (AMD EPYC).", "Our DFT code, r²SCAN+SOC single point with band energies (16 atoms, 24 k-points, with a search for the band edges over many further k-points): 17 s on 16 vCPUs (AMD EPYC).", "Our DFT code, PBE-based global hybrid+SOC single point with band energies (16 atoms, 8 k-points, bands at 4 k-points): 19 min on 32 vCPUs (AMD EPYC)."]}}